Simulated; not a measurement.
{"material": "amorphous SiO₂/largely crystalline HfO₂ with an oxide layer of 75% Sc and 25% Ag", "family": "dipole layers between amorphous silica and largely crystalline hafnia", "design": {"dopant": "Sc", "codopant": "Ag", "share": 25}, "added_cations_1e14_per_cm2": {"Ag": 1.81, "Sc": 5.44}, "method": "Learned potentials made this structure. NEP89 quenched the two films, and PET-MAD relaxed them, and then, with every mass set to 25 u, melted the middle of the stack at 5000 K, held it at 3200 K for 4.5 ps, cooled it to 1400 K in 9 ps and then to 100 K, and relaxed it. r²SCAN at 500 eV (PAW, Γ point, dipole correction) then relaxed it for up to 12 steps, towards 0.12 eV/Å. Atoms tagged 0 stayed where the potentials put them, and those tagged 2 moved as one body. The undoped stacks' and crystalline oxides' values were calculated beforehand in the DFT code, with the same PAW files. A threshold shift is the vacuum step of a blank, which is the same stack with a layer of HfO₂, less this stack's.", "check_against_measurements": "This method missed its check: for six elements, differences between mean shifts were 0.32 V off, where 0.25 was allowed and predicting no change gives 0.44. That supports a large change's direction, and not its size. The other quantities are unchecked. No measured shift was compared for Ag. Measured with Sc alone, in other stacks: −0.05 V for a whole film of its oxide, with fixed charge taken out (Adachi et al., ECS Transactions 11(4), 157, 2007).", "limits": "There is no silicon channel, gate metal or fixed charge, and the layer was put at the interface by hand. The potentials have no explicit long-range electrostatics. PET-MAD's energies favour large dipoles more than r²SCAN's do, so it probably exaggerates differences between layers. The slab's free faces can set its gap. The melt's height is fixed by an assumed volume for each oxide, which the added thickness mostly repeats.", "note": "This is one small glass. Its step scatters from glass to glass by 0.6 to 1.2 V, depending on the layer, so only the mean of many is a prediction. A state's shares are as the DFT code divides it among the atoms, and another division would give other shares.", "zero_of_the_shifts": "The blank only adds HfO₂ to HfO₂, which should shift nothing, yet its vacuum step lies 0.26 ± 0.05 V from that of the stack with no layer, for an unknown cause. So the zero of these shifts is unsure by about that much, and those from the blank were mostly more negative than the measured ones.", "threshold_shift_of_all_cells_V": {"mean": -0.388, "standard_error": 0.074, "cells": 125, "mean_from_the_stack_with_no_layer": -0.122}, "r2SCAN": {"vacuum_step_hafnia_less_silica_eV": -1.428, "slab_gap_eV": 3.12, "highest_filled_state_shares": {"O": 0.3, "Si": 0.02, "Hf": 0.0, "Sc": 0.01, "Ag": 0.66}, "lowest_empty_state_shares": {"O": 0.51, "Si": 0.28, "Hf": 0.01, "Sc": 0.01, "Ag": 0.19}, "threshold_shift_V": -0.195, "largest_force_left_eV_per_angstrom": 0.176, "dopants": {"Ag": {"effective_coordination_number": 3.64, "oxygen_bond_angstrom": 2.405, "share_of_its_oxygens_on_Si": 1.0, "share_of_its_oxygens_on_Hf": 0.0}, "Sc": {"effective_coordination_number": 4.97, "oxygen_bond_angstrom": 2.079, "share_of_its_oxygens_on_Si": 0.48, "share_of_its_oxygens_on_Hf": 0.52}}, "Si_O_Si_bridges": 40, "oxygens_on_one_Si": 15, "O_O_bonds": 0}, "structure_from_the_learned_potentials": {"cell_angstrom": [10.5, 10.5, 29.0], "elements": "O Si O Si O O O Si Si Si Si O O O O O O O Si O O O O O O O O Si Si O O O Si Si Si Si O O O O O Si O Si Si O O Si O O O Si Si Si O O Si O O O O O O O O O O Si Si O O Si O O O O Hf O Hf O Hf O O O O O O O Hf O O O O Hf O Hf Hf Hf Hf Hf O O O O O O O O Hf Hf O O O O O O O O Hf Hf O O Hf O Hf O O Hf O Hf O Hf O O Hf O Hf O Hf Hf O Hf O O O O O O Sc O O Ag O O Sc Ag Sc O Sc O Sc Sc", "tags": "111000110111011110001100110111010010110011110001111000000001000001000001122112111111121221121221221122221211112111222112122222222112112122121122111111111111111111", "positions_angstrom": [[0.605, 7.947, 12.465], [7.461, 4.766, 15.32], [8.902, 4.555, 14.612], [8.991, 2.382, 6.599], [5.299, 9.043, 7.498], [9.316, 6.219, 5.513], [4.091, 1.703, 13.239], [9.09, 0.134, 13.722], [4.609, 7.704, 8.081], [0.683, 5.122, 10.576], [6.267, 9.329, 13.411], [1.687, 0.191, 10.727], [9.418, 9.768, 7.861], [0.418, 4.732, 12.121], [6.998, 5.545, 9.999], [2.872, 8.389, 11.201], [4.339, 5.172, 9.739], [3.86, 3.095, 8.387], [1.38, 1.75, 6.958], [6.755, 5.609, 5.506], [3.033, 4.097, 12.578], [4.84, 7.889, 9.644], [10.026, 8.776, 5.512], [5.055, 3.831, 6.247], [5.664, 4.163, 11.888], [7.936, 1.844, 10.633], [8.08, 2.36, 7.953], [4.45, 8.028, 11.206], [1.248, 7.96, 11.014], [2.018, 10.082, 13.368], [10.437, 7.407, 7.711], [5.415, 9.075, 12.003], [5.292, 5.45, 6.179], [2.692, 6.386, 6.53], [2.694, 1.011, 9.724], [8.342, 5.941, 9.139], [5.005, 6.558, 11.76], [9.679, 5.346, 9.868], [0.071, 2.704, 6.872], [8.96, 0.892, 5.895], [1.767, 4.139, 9.793], [3.089, 2.518, 12.279], [1.472, 6.508, 10.354], [1.188, 0.453, 12.287], [9.948, 10.167, 6.363], [8.339, 5.241, 7.698], [8.464, 3.611, 5.68], [7.597, 1.478, 9.19], [10.07, 0.314, 12.411], [1.542, 2.018, 12.57], [6.156, 4.916, 14.477], [4.161, 2.634, 6.865], [5.199, 0.071, 8.013], [8.218, 5.172, 6.079], [0.951, 0.298, 6.36], [2.693, 2.35, 6.193], [10.4, 7.28, 6.08], [2.547, 5.174, 7.623], [3.906, 0.121, 8.992], [0.087, 8.63, 9.978], [8.208, 7.57, 8.98], [5.4, 6.366, 7.546], [3.919, 6.022, 5.496], [6.625, 0.3, 8.721], [1.715, 1.569, 8.522], [3.404, 2.094, 10.712], [4.995, 1.237, 6.887], [9.597, 8.398, 8.711], [3.162, 4.442, 8.951], [3.12, 7.67, 7.424], [1.366, 6.71, 5.679], [5.589, 5.297, 10.788], [2.272, 7.619, 18.4], [1.798, 9.74, 23.5], [1.799, 6.242, 23.504], [7.469, 3.438, 16.324], [3.934, 4.349, 19.31], [1.797, 2.739, 23.5], [1.482, 9.522, 17.571], [10.381, 6.232, 19.666], [6.69, 2.93, 18.105], [3.151, 2.568, 18.721], [5.436, 2.834, 19.872], [10.346, 8.079, 17.544], [5.877, 1.038, 18.014], [4.204, 4.492, 21.49], [3.41, 4.454, 15.148], [9.453, 4.498, 21.489], [2.949, 7.991, 23.076], [0.342, 9.667, 19.854], [7.618, 7.546, 18.914], [9.457, 7.99, 21.491], [0.388, 0.709, 17.618], [2.946, 0.99, 23.073], [6.724, 0.993, 21.687], [8.384, 7.953, 15.361], [0.363, 9.74, 21.97], [5.614, 6.242, 21.975], [4.308, 1.028, 19.299], [3.982, 8.145, 19.308], [9.45, 0.996, 21.488], [1.478, 4.492, 21.686], [9.49, 9.744, 23.438], [9.488, 2.744, 23.44], [8.41, 10.013, 19.141], [9.491, 6.242, 23.446], [2.247, 9.279, 15.831], [7.528, 4.746, 18.96], [9.435, 8.175, 19.371], [9.473, 4.319, 19.311], [6.728, 4.493, 21.684], [8.533, 2.404, 18.644], [1.031, 3.417, 15.424], [5.25, 7.957, 17.802], [4.2, 0.991, 21.49], [7.05, 6.241, 23.503], [4.24, 9.743, 23.448], [7.076, 7.996, 13.918], [0.955, 6.225, 17.432], [8.195, 0.992, 23.072], [3.376, 1.519, 16.166], [4.24, 6.239, 23.444], [8.2, 7.991, 23.074], [1.483, 7.991, 21.684], [2.946, 4.489, 23.074], [7.047, 2.744, 23.501], [6.73, 7.99, 21.686], [5.61, 2.743, 21.974], [7.049, 9.74, 23.501], [9.856, 0.966, 19.266], [5.362, 9.689, 19.872], [5.611, 9.741, 21.975], [0.853, 6.506, 15.476], [2.843, 6.574, 13.681], [0.361, 2.742, 21.971], [4.968, 6.235, 19.742], [8.198, 4.492, 23.074], [1.475, 0.991, 21.684], [2.698, 3.288, 16.489], [0.363, 6.243, 21.974], [0.206, 2.777, 19.902], [6.394, 6.249, 18.073], [4.205, 7.997, 21.493], [4.237, 2.741, 23.442], [10.16, 4.636, 17.492], [9.166, 1.486, 14.602], [5.223, 9.835, 14.501], [7.547, 6.15, 16.305], [4.484, 5.21, 13.502], [5.229, 4.443, 17.768], [2.478, 4.941, 18.011], [9.246, 3.167, 12.158], [7.513, 10.434, 13.175], [3.067, 10.027, 18.787], [1.603, 4.963, 13.925], [6.356, 2.115, 12.576], [6.712, 9.548, 18.18], [9.608, 9.294, 14.523], [9.615, 3.041, 15.728], [7.556, 9.17, 16.48], [3.531, 0.295, 14.644], [1.63, 8.085, 14.167]]}, "structure_after_r2SCAN": {"cell_angstrom": [10.5, 10.5, 29.0], "elements": "O Si O Si O O O Si Si Si Si O O O O O O O Si O O O O O O O O Si Si O O O Si Si Si Si O O O O O Si O Si Si O O Si O O O Si Si Si O O Si O O O O O O O O O O Si Si O O Si O O O O Hf O Hf O Hf O O O O O O O Hf O O O O Hf O Hf Hf Hf Hf Hf O O O O O O O O Hf Hf O O O O O O O O Hf Hf O O Hf O Hf O O Hf O Hf O Hf O O Hf O Hf O Hf Hf O Hf O O O O O O Sc O O Ag O O Sc Ag Sc O Sc O Sc Sc", "tags": "111000110111011110001100110111010010110011110001111000000001000001000001122112111111121221121221221122221211112111222112122222222112112122121122111111111111111111", "positions_angstrom": [[0.475, 7.886, 12.352], [7.239, 5.078, 15.01], [8.547, 4.749, 14.127], [8.991, 2.382, 6.599], [5.299, 9.043, 7.498], [9.316, 6.219, 5.513], [3.884, 1.805, 13.336], [8.972, 0.242, 13.462], [4.609, 7.704, 8.081], [0.667, 5.096, 10.493], [6.212, 9.344, 13.325], [1.667, 0.178, 10.644], [9.418, 9.768, 7.861], [0.298, 4.722, 12.011], [7.002, 5.543, 10.03], [2.805, 8.373, 11.2], [4.35, 5.131, 9.769], [3.86, 3.095, 8.387], [1.38, 1.75, 6.958], [6.755, 5.609, 5.506], [2.911, 4.153, 12.397], [4.791, 7.883, 9.64], [10.026, 8.776, 5.512], [5.055, 3.831, 6.247], [5.681, 4.25, 12.01], [7.734, 1.99, 10.628], [8.08, 2.36, 7.953], [4.385, 8.039, 11.186], [1.211, 7.923, 10.949], [1.913, 10.15, 13.246], [10.437, 7.407, 7.711], [5.312, 9.122, 11.948], [5.292, 5.45, 6.179], [2.692, 6.386, 6.53], [2.701, 1.009, 9.702], [8.342, 5.941, 9.139], [4.943, 6.586, 11.748], [9.68, 5.332, 9.806], [0.071, 2.704, 6.872], [8.96, 0.892, 5.895], [1.757, 4.103, 9.756], [2.969, 2.558, 12.233], [1.47, 6.48, 10.285], [1.085, 0.503, 12.144], [9.948, 10.167, 6.363], [8.339, 5.241, 7.698], [8.464, 3.611, 5.68], [7.526, 1.532, 9.186], [9.969, 0.355, 12.168], [1.418, 2.066, 12.422], [5.77, 5.546, 14.657], [4.161, 2.634, 6.865], [5.199, 0.071, 8.013], [8.218, 5.172, 6.079], [0.951, 0.298, 6.36], [2.693, 2.35, 6.193], [10.4, 7.28, 6.08], [2.547, 5.174, 7.623], [3.906, 0.121, 8.992], [0.105, 8.646, 9.938], [8.208, 7.57, 8.98], [5.4, 6.366, 7.546], [3.919, 6.022, 5.496], [6.625, 0.3, 8.721], [1.715, 1.569, 8.522], [3.422, 2.056, 10.726], [4.995, 1.237, 6.887], [9.597, 8.398, 8.711], [3.162, 4.442, 8.951], [3.12, 7.67, 7.424], [1.366, 6.71, 5.679], [5.587, 5.316, 10.83], [1.828, 7.723, 18.011], [1.327, 9.902, 22.935], [1.328, 6.404, 22.94], [7.134, 3.64, 15.825], [3.575, 4.535, 18.823], [1.326, 2.902, 22.936], [1.011, 9.659, 17.23], [9.919, 6.376, 19.097], [6.266, 3.089, 17.561], [2.584, 2.812, 18.428], [4.98, 2.948, 19.272], [9.891, 8.222, 17.056], [5.562, 1.185, 17.384], [3.732, 4.654, 20.926], [3.131, 4.326, 14.954], [8.982, 4.66, 20.925], [2.478, 8.153, 22.511], [-0.129, 9.806, 19.284], [7.086, 7.669, 18.458], [8.986, 8.152, 20.926], [0.007, 0.904, 17.128], [2.474, 1.152, 22.508], [6.253, 1.155, 21.122], [8.506, 8.058, 15.155], [-0.108, 9.902, 21.406], [5.143, 6.404, 21.41], [3.792, 1.197, 18.438], [3.599, 8.307, 18.775], [8.979, 1.159, 20.923], [1.007, 4.654, 21.121], [9.018, 9.906, 22.874], [9.016, 2.907, 22.876], [7.924, 10.176, 18.689], [9.02, 6.404, 22.882], [2.08, 9.373, 15.641], [7.062, 4.889, 18.431], [8.872, 8.347, 18.845], [8.979, 4.453, 18.784], [6.257, 4.655, 21.12], [8.114, 2.556, 18.06], [0.686, 3.478, 15.054], [4.819, 8.104, 17.199], [3.728, 1.154, 20.926], [6.579, 6.404, 22.939], [3.769, 9.905, 22.884], [7.119, 8.054, 13.725], [0.538, 6.338, 17.111], [7.724, 1.154, 22.508], [3.133, 1.464, 16.346], [3.769, 6.402, 22.879], [7.728, 8.153, 22.51], [1.012, 8.153, 21.12], [2.475, 4.652, 22.51], [6.576, 2.906, 22.937], [6.259, 8.152, 21.122], [5.139, 2.905, 21.41], [6.578, 9.903, 22.936], [9.385, 1.126, 18.739], [4.913, 9.888, 19.262], [5.14, 9.903, 21.411], [0.406, 6.681, 15.147], [2.681, 6.601, 13.626], [-0.111, 2.904, 21.407], [4.578, 6.41, 19.196], [7.726, 4.654, 22.509], [1.003, 1.153, 21.119], [2.233, 3.299, 16.263], [-0.109, 6.405, 21.41], [-0.278, 2.922, 19.364], [5.964, 6.406, 17.42], [3.734, 8.159, 20.929], [3.766, 2.904, 22.878], [9.812, 4.674, 17.017], [8.944, 1.632, 14.271], [5.142, 9.856, 14.421], [7.622, 6.314, 16.078], [4.253, 5.296, 13.445], [4.811, 4.591, 17.25], [2.086, 5.077, 17.502], [8.705, 3.552, 12.064], [7.387, 10.492, 12.991], [2.548, 10.124, 18.457], [1.376, 4.999, 13.701], [6.18, 2.09, 12.59], [6.283, 9.715, 17.585], [9.601, 9.497, 14.32], [9.25, 3.201, 15.365], [7.476, 9.263, 16.144], [3.409, 0.282, 14.608], [1.479, 8.158, 14.014]]}, "run_times": ["melt and quench of 2 cells with the learned potential PET-MAD, 64 runs (162 atoms): 1,986 to 4,595 s each on 4 vCPUs (AMD EPYC, Intel Xeon).", "r²SCAN relaxation, 125 runs (162 atoms): 136 to 668 s each on 16 vCPUs (AMD EPYC, Intel Xeon).", "HSE06 single point, 4 runs (162 atoms): 524 to 683 s each on 16 vCPUs (AMD EPYC)."]}